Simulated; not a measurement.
{"formula": "SiAs", "space_group": "C2/m", "property": "refractive index and optical absorption", "method": {"name": "r²SCAN+rVV10 by independent particles, moved to HSE06's gap, without excitons, local fields, phonons or spin–orbit coupling", "program": "dft", "known_error": "In our tests on 54 crystals with direct gaps over 1.2 eV, it missed the refractive index measured below the gap by 3% on average, while Abbe numbers were about a quarter too high, and absorption near the edge was often only half the measured."}, "notes": ["Local fields would lower the index and the absorption most for light polarised perpendicular to its layers. In our tests on four layered semiconductors, that index less the one within the layers was 0.2 to 0.6 too high, so a large birefringence may be half the real one, and a small one many times too small or of the wrong sign.", "The onsets share the error of HSE06's gap. In our tests on 150 semiconductors to which it gave 1 to 4 eV, HSE06 missed the measured gap by 0.3 eV on average, and was up to about 1 eV too narrow in ionic ones.", "Coordinates of k are in the reciprocal axes of the conventional cell.", "The remaining notes are on the crystal's structure and ground state.", "The gap in r²SCAN+rVV10 is typically 20 to 30% too narrow, by our tests."], "caution": "Some of these results are doubtful; see the notes after them.", "structure": {"cell": {"a": 16.239, "b": 3.67, "c": 9.635, "beta": 107.09}, "sites": [["Si", "4i", 0.0665, 0, 0.0901], ["Si", "4i", 0.2629, 0, 0.7063], ["Si", "4i", 0.368, 0, 0.5854], ["As", "4i", 0.0384, 0, 0.3218], ["As", "4i", 0.3342, 0, 0.3284], ["As", "4i", 0.3496, 0, 0.9523]], "relaxed_in": "r²SCAN+rVV10", "starting_structure": "a calculated one from the Open Quantum Materials Database"}, "values": {"refractive_index_at_long_wavelengths": 3.16, "electronic_permittivity": 9.95, "refractive_index_at_589_nm": 3.59, "refractive_index_at_589_nm_by_polarisation": {"at 35° from c": 3.53, "at 52° from a": 3.59, "along b": 3.67}, "birefringence_at_long_wavelengths": 0.217, "birefringence_at_589_nm": 0.141, "abbe_number": null, "onset_of_direct_absorption_at_1_per_μm_eV": 2.13, "onset_above_band_gap_eV": 0.6, "onset_of_direct_absorption_at_10_per_μm_eV": 2.88, "direct_absorption_at_589_nm_per_μm": 0.83, "efficiency_of_an_ideal_solar_cell_0.5_μm_thick_by_direct_absorption_percent": 16.4}, "ground_state": {"method": "r²SCAN+rVV10", "program": "dft", "energy_above_hull_meV_per_atom": 0, "magnetic_order": "none"}, "notes_on_the_results": {"notes": ["Every transition is moved up by 0.33 eV, which makes the least direct gap 1.64 eV, as in HSE06. The band gap in HSE06 is 1.53 eV, and without phonons nothing is absorbed between the two.", "The transition across r²SCAN+rVV10's least direct gap, at the zone-boundary point k = (1, 0, −0.5), is forbidden or nearly so: its Kane energy 2|p|²/m is under 0.01 eV. The first transition at that point whose mean Kane energy is 1 eV or more lies 0.48 eV higher.", "Direct absorption that is under 1 per μm, but can still matter in a thick piece, begins at the least direct gap of 1.64 eV.", "Some polarisation reaches 1 per μm at 2.09 eV, and at 2.31 eV all of them do, a spread of 0.22 eV.", "Up to 9 eV, the mean ε₂, smoothed, has a peak of 27 at 4.7 eV.", "Light of 589 nm lies above the direct gap, so the index there is the real part of a complex one, which we haven't tested and which can change fast with the wavelength. The mean index rises by 0.3433 from 656 to 486 nm, for an Abbe number of 7.6, which doesn't count, since the crystal absorbs at or near those wavelengths.", "Sunlight (AM1.5G) offers 28.0 mA/cm² above the band gap of 1.53 eV, of which a film 500 nm thick on a mirror, with no reflection at its front, absorbs 14.7. With only the radiative loss of a perfect absorber with that gap, a film's efficiency would be 16.4%."]}, "run_times": {"this_property": ["HSE06 single point with band energies (12 atoms, 60 k-points, bands at 4 k-points): 79 s on 16 vCPUs (AMD EPYC).", "r²SCAN+rVV10 single point with independent-particle optics, 2 runs (12 atoms, 60 k-points): 19 s (1 k-point for the optics, 18 empty bands) and 6.7 min (52 empty bands) on 4 vCPUs (AMD EPYC).", "Together these used 49 vCPU-minutes."]}}